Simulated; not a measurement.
{"title": "On amorphous HfOF₂, one Hf atom takes 4 hfac in exchange for the surface's halide", "sort": "ligand exchange", "process": "A model of a step in thermal atomic layer etching. Materials and reagents are varied systematically, so this pair needn't be a known or workable etch.", "surface": "amorphous HfOF₂. The reacting atom is one of the top Hf atoms, chosen for its bonds to F. As prepared it has 6 F as neighbours, of which 1 F is terminal. But the starting surface here is a rebuilt form that a search found, 0.24 eV below the prepared one in r²SCAN+rVV10, in which the Hf atom has moved 2.1 Å and has 6 F and 1 O as neighbours.", "notation": "Each energy is that of its equation's right side less the left, so it's negative where energy is released. What isn't in square brackets is a gas. hfac is hexafluoroacetylacetonate.", "series": [{"series": "On fluorides and fluorinated surfaces, a metal atom takes 4 hfac in exchange for the surface's halide", "what_changes": "the surface", "here": "amorphous HfOF₂"}, {"series": "On amorphous HfOF₂, one Hf atom takes 4 of an anionic ligand in exchange for the surface's halide", "what_changes": "the ligand", "here": "hfac"}, {"series": "On amorphous HfOF₂, one Hf atom takes one hfac after another", "what_changes": "their number", "here": 4}, {"series": "On fluorides and fluorinated surfaces, a metal atom takes as many hfac as its valence", "what_changes": "the surface", "here": "amorphous HfOF₂"}], "method": {"slab": "The slab is the lowest of 16 melts that were quenched within about 25 ps by the learned potential PET-MAD with D3(BJ). Both its sides were relaxed in r²SCAN+rVV10 before its lowest atoms were held. For this record DFT relaxed all but the 36 held atoms of the slab's 104 (Hf₂₆O₂₆F₅₂), in a periodic cell of 11.80 by 11.80 Å at 90° (1.39 nm²) that is 32.5 Å high.", "dft": "Plane-wave PAW DFT in our DFT code, with a cutoff of 570 eV (around which the plane waves fade out), the Γ point alone, Gaussian smearing of 0.02 eV and a dipole correction. Each gas is one molecule in a box, at the same cutoff. Structures were converged on r²SCAN+rVV10's own forces, to 0.03 eV/Å unless a doubt says otherwise, by our optimiser, in which a learned potential only chooses the next point. Each energy is then a single point with a search for lower electronic states, magnetic ones included. The values in HSE06-D3(BJ), rev-vdW-DF2, RPBE and ωB97M-V are such single points on r²SCAN+rVV10's structures, and not those methods' own minima or saddles. RPBE has no dispersion term, so can put a state that dispersion binds, as it does a large adsorbed molecule, far too high.", "search": "Each changed surface was searched with the potential PET-MAD-S 1.6, learned from r²SCAN without spin, with D3(BJ) added, in 432 to 624 relaxations from random starts, short hot dynamics, ligands placed anew and hops of anions. Only forms in which every ligand is whole and bonded to the reacting atom, and no other metal atom has moved by over 1.6 Å, were counted. Those counts include a deeper search, from new starts and with more moves of anions, for the surface with 3 hfac on its Hf atom and 3 F fewer, the surface with 4 hfac on its Hf atom and 4 F fewer and the surface without its Hf atom and 4 F. The vacancy was also searched without the limit on moves, which gained 0.1 eV at most. More starts were then made from these states' forms and their relatives' (with other ligands, or more or fewer, on this slab or a like one), and most were first relaxed and ranked with a second learned potential. Such a start led DFT to the given form of [the starting surface]. This record's counts and times leave out that ranking, and the starts that weren't kept. Molecules' shapes and spins were searched with the learned potential OrbMol-v2. DFT relaxed the lowest one or few of each, and its own lowest is given. A lower form may exist."}, "known_errors": ["This sort missed our check against the temperatures at which chlorosilanes and TiCl₄ begin to etch fluoride powders, which tests only an order. Over 17 cases, the energy of an atom's whole removal from one flat face in r²SCAN+rVV10 put 28 of 38 like pairs (74%) in the measured order, where the mark was 75% and chance gives 50%. Those cases rest on seven slabs, and no other ligand or sort of surface was tested.", "A search with twice the effort and another seed led DFT to a form of one of the changed surfaces over 0.1 eV lower in 11 of 46 repeated cases (by up to 1.33 eV). Those repeats were made without any deeper search. On halides, slabs with 1.5 to 2.1 times the atoms changed 12 cases' energies by 0.076 eV on average (2.1% of their mean size), and by at most 0.22. VASP, on the same structures and where it found the same total moments, changed 26 cases' energies by 0.035 eV on average (1.3% of their mean size), and by at most 0.18. A finer k-mesh changed 24 cases' energies by 0.007 eV on average (0.2% of their mean size), and by at most 0.08.", "With two or more ligands on the atom, one search alone can miss a far lower form. ", "Molecules and crystals passed our check of the changes between like cases, against measured or tabulated enthalpies, which include the vibrations that these energies lack. r²SCAN+rVV10's mean errors, with their shares of the enthalpies' mean size, were 0.17 eV (5%) for 19 sublimations of halides, 0.10 eV (9%) for 13 gaseous dimers and adducts, 0.31 eV (33%) for 9 gas reactions that each exchange two to four F for Cl (half of it from InF₃ alone) and 0.33 eV (35%) for 4 reactions that form gaseous acetylacetonates. In the first two groups its values mostly lie above the enthalpies. On r²SCAN+rVV10's structures the four shares were 4, 8, 50 and 52% in HSE06-D3(BJ); 11, 10, 39 and 46% in rev-vdW-DF2; 43, 42, 41 and 53% in RPBE; 4, 5, 35 and 24% in ωB97M-V.", "Energies are electronic ones, extrapolated to no smearing, with no zero-point, thermal or entropy terms and no spin–orbit coupling. They hold for this slab and coverage, and the slab's size wasn't varied for this case.", "These are differences between minima. No barrier was calculated, nor any decomposition of the ligands, and each gas is the one written molecule, though some would condense or form larger ones."], "doubts": ["An amorphous surface has many unlike sites, and this is one site of one small model.", "Some of these results are doubtful; see the notes after them."], "values": [{"quantity": "energy to take up the last ligand from its acid", "definition": "[the surface with 3 hfac on its Hf atom and 3 F fewer] + Hhfac → [the surface with 4 hfac on its Hf atom and 4 F fewer] + HF", "eV": {"r²SCAN+rVV10": 0.63, "HSE06-D3(BJ)": 0.7, "rev-vdW-DF2": 0.46, "RPBE": 0.4, "ωB97M-V": 0.6}, "agreement": "The 4 methods with dispersion agree on the sign, and span 0.24 eV, or 38% of r²SCAN+rVV10's value. RPBE, without dispersion, has the same sign as r²SCAN+rVV10."}, {"quantity": "energy for the atom to leave with its ligands", "definition": "[the surface with 4 hfac on its Hf atom and 4 F fewer] → [the surface without its Hf atom and 4 F] + Hf(hfac)₄", "eV": {"r²SCAN+rVV10": 2.29, "HSE06-D3(BJ)": 1.4, "rev-vdW-DF2": 1.21, "RPBE": -2.62, "ωB97M-V": 2.31}, "agreement": "The 4 methods with dispersion agree on the sign, and span 1.10 eV, or 48% of r²SCAN+rVV10's value. RPBE, without dispersion, has the opposite sign to r²SCAN+rVV10."}, {"quantity": "energy for the atom to leave as its plain halide", "definition": "[the starting surface] → [the surface without its Hf atom and 4 F] + HfF₄", "eV": {"r²SCAN+rVV10": 3.19, "HSE06-D3(BJ)": 2.64, "rev-vdW-DF2": 2.25, "ωB97M-V": 3.29}}, {"quantity": "energy of the whole removal from this site", "definition": "[the starting surface] + 4 Hhfac → [the surface without its Hf atom and 4 F] + Hf(hfac)₄ + 4 HF", "eV": {"r²SCAN+rVV10": 2.46, "HSE06-D3(BJ)": 2.12, "rev-vdW-DF2": 1.95, "ωB97M-V": 2.31}}], "notes": ["In the search for the surface with 3 hfac on its Hf atom and 3 F fewer, the learned potential met a form 0.86 eV below its own lowest, in which a ligand was no longer bonded to the reacting atom, and which DFT didn't calculate. That form was passed over, so the state may be metastable.", "With 3 hfac, the Hf atom has moved 2.4 Å from its place in the rebuilt surface.", "In the search for the surface with 4 hfac on its Hf atom and 4 F fewer, the learned potential met a form 0.61 eV below its own lowest, in which a ligand was no longer bonded to the reacting atom, and which DFT didn't calculate. That form was passed over, so the state may be metastable.", "With 4 hfac, the Hf atom has moved 4.8 Å from its place in the rebuilt surface, and is already partly removed."], "states": {"about": "All of these are r²SCAN+rVV10's, unless a key names another method. An atom's number is its place in the cell, and a bonded neighbour is any atom within about 1.3 times the sum of the covalent radii. A slab's gap and edges are those of the whole thin slab at its k-points, surface states and underside included, so they aren't the material's own. Where a molecule has no bound empty level, its LUMO is a state of its box. The dipole is the whole cell's, and is positive where its positive end is on top. Numbers differ from state to state. Positions are those of the reacting atom, its ligands and their bonded neighbours, or of the atoms around a vacancy, with the vacuum along +z.", "each": [{"state": "the starting surface", "formula": "Hf₂₆O₂₆F₅₂", "other_starts_relaxed_by_dft_lie_higher_by_eV": [0.24], "bonded_neighbours_Å": {"Hf59": "F48 1.88, F13 2.02, F25 2.12, F28 2.12, F46 2.13, F42 2.18, O89 2.20"}, "bonds_that_tie_it_to_the_surface_Å": {"Hf59": [2.02, 2.12, 2.12, 2.13, 2.18, 2.2]}, "bader_charges_e": {"Hf59": 2.86}, "gap_eV": {"r²SCAN+rVV10": 4.99, "HSE06-D3(BJ)": 6.2}, "band_edges_from_the_vacuum_eV": {"r²SCAN+rVV10": {"highest_filled": -8.75, "lowest_empty": -3.75}, "HSE06-D3(BJ)": {"highest_filled": -9.54, "lowest_empty": -3.34}}, "dipole_e_Å": -0.16, "positions_Å": "F13 4.50 -0.51 15.27; F25 7.27 -3.07 15.65; F28 6.74 0.88 15.06; F42 4.94 -2.58 16.37; F46 8.11 -1.32 14.35; F48 6.92 -0.79 17.37; Hf59 6.40 -1.14 15.60; O89 5.67 -2.30 13.86"}, {"state": "the surface with 3 hfac on its Hf atom and 3 F fewer", "formula": "Hf₂₆C₁₅H₃O₃₂F₆₇", "other_starts_relaxed_by_dft_lie_higher_by_eV": [0.07, 0.1, 0.16, 0.2, 0.29], "bonded_neighbours_Å": {"Hf56": "F44 2.06, F13 2.06, F38 2.13, F26 2.17, O128 2.13, O142 2.13, O116 2.20, O114 2.37"}, "bonds_that_tie_it_to_the_surface_Å": {"Hf56": [2.06, 2.06, 2.13, 2.17]}, "ligands'_bonds_to_metal_atoms_Å": ["hfac: O102–Hf50 2.12, O114–Hf53 2.58, O114–Hf56 2.37", "hfac: O116–Hf56 2.20, O128–Hf56 2.13", "hfac: O130–Hf59 2.24, O130–Hf72 2.64, O142–Hf56 2.13"], "rise_from_its_starting_place_Å": 0.34, "bader_charges_e": {"Hf56": 2.9, "O102": -1.26, "O114": -1.27, "O116": -1.21, "O128": -1.22, "O130": -1.25, "O142": -1.22, "sum over the ligands": -2.15}, "gap_eV": {"r²SCAN+rVV10": 2.99, "HSE06-D3(BJ)": 3.93}, "dipole_e_Å": 0.76}, {"state": "the surface with 4 hfac on its Hf atom and 4 F fewer", "formula": "Hf₂₆C₂₀H₄O₃₄F₇₂", "other_starts_relaxed_by_dft_lie_higher_by_eV": [0.05, 0.06, 0.13], "bonded_neighbours_Å": {"Hf55": "O115 2.10, O101 2.14, O129 2.15, O143 2.16, O155 2.19, O141 2.22, O113 2.25, F37 2.11"}, "bonds_that_tie_it_to_the_surface_Å": {"Hf55": [2.11]}, "ligands'_bonds_to_metal_atoms_Å": ["hfac: O101–Hf55 2.14, O113–Hf55 2.25", "hfac: O115–Hf55 2.10, O127–Hf71 2.15", "hfac: O129–Hf55 2.15, F132–Hf56 2.37, O141–Hf55 2.22", "hfac: O143–Hf55 2.16, F147–Hf49 2.46, O155–Hf55 2.19"], "rise_from_its_starting_place_Å": 2.77, "bader_charges_e": {"Hf55": 2.85, "O101": -1.23, "O113": -1.21, "O115": -1.23, "O127": -1.24, "O129": -1.21, "O141": -1.19, "O143": -1.22, "O155": -1.2, "sum over the ligands": -2.82}, "gap_eV": {"r²SCAN+rVV10": 2.8, "HSE06-D3(BJ)": 3.64}, "band_edges_from_the_vacuum_eV": {"r²SCAN+rVV10": {"highest_filled": -7.03, "lowest_empty": -4.23}, "HSE06-D3(BJ)": {"highest_filled": -7.54, "lowest_empty": -3.9}}, "dipole_e_Å": 0.79}, {"state": "Hhfac", "formula": "C₅H₂O₂F₆", "bonded_neighbours_Å": {"H1": "O14 1.01"}, "bader_charges_e": {"H1": 0.65, "O14": -1.16}}, {"state": "HF", "formula": "HF", "bonded_neighbours_Å": {"H1": "F2 0.92"}, "bader_charges_e": {"H1": 0.72, "F2": -0.72}}, {"state": "the surface without its Hf atom and 4 F", "formula": "Hf₂₅O₂₆F₄₈", "other_starts_relaxed_by_dft_lie_higher_by_eV": [0.02, 0.18, 0.25, 0.31], "bonded_neighbours_Å": {"O84": "Hf52 2.00, Hf49 2.10, Hf50 2.25", "F23": "Hf49 1.91", "Hf52": "F45 1.90, F11 2.25, O84 2.00, O91 2.01, O81 2.18, O86 2.30", "F26": "Hf61 1.88", "Hf49": "F23 1.91, F5 2.12, O99 2.01, O85 2.07, O84 2.10, O98 2.19", "Hf61": "F26 1.88, F47 2.04, F34 2.06, F6 2.07, F33 2.09, F9 2.13, F17 2.20", "F44": "Hf70 1.89", "Hf54": "O81 2.01, O96 2.01, O99 2.02, O94 2.08, F24 2.04, F36 2.16"}, "gap_eV": {"r²SCAN+rVV10": 5.14, "HSE06-D3(BJ)": 6.32}, "dipole_e_Å": -0.27, "positions_Å": "F23 4.69 -2.60 16.43; F26 7.35 1.70 15.04; F44 -0.54 -2.48 16.90; Hf49 3.75 -2.59 14.77; Hf52 7.45 -3.10 13.52; Hf54 4.78 -5.40 12.50; Hf61 6.44 1.83 13.40; O84 5.61 -2.37 13.82"}, {"state": "Hf(hfac)₄", "formula": "HfC₂₀H₄O₈F₂₄", "bonded_neighbours_Å": {"Hf1": "8 O at 2.14 to 2.18"}, "bader_charges_e": {"Hf1": 2.82, "O2": -1.21, "O14": -1.21, "O16": -1.21, "O28": -1.21, "O30": -1.21, "O42": -1.21, "O44": -1.21, "O56": -1.21}, "homo_lumo_gap_eV": {"r²SCAN+rVV10": 3.03, "HSE06-D3(BJ)": 3.87}, "positions_Å": "Hf1 10.50 10.59 11.05; O2 10.98 11.25 9.06; C3 10.58 12.19 8.31; C4 11.46 12.40 7.08; F5 11.48 11.29 6.33; F6 12.71 12.67 7.45; F7 11.02 13.41 6.31; C8 9.46 12.98 8.52; C9 8.63 12.72 9.60; C10 7.36 13.55 9.81; F11 6.29 12.75 9.90; F12 7.15 14.42 8.83; F13 7.46 14.23 10.96; O14 8.81 11.84 10.49; H15 9.20 13.76 7.81; O16 12.65 10.56 11.10; C17 13.51 9.81 10.58; C18 14.95 10.22 10.93; F19 15.86 9.42 10.38; F20 15.12 10.20 12.26; F21 15.18 11.47 10.50; C22 13.30 8.70 9.77; C23 12.00 8.29 9.46; C24 11.79 7.05 8.59; F25 11.10 6.13 9.29; F26 12.94 6.49 8.19; F27 11.08 7.37 7.51; O28 10.93 8.83 9.84; H29 14.14 8.14 9.39; O30 8.74 9.37 11.09; C31 8.42 8.32 11.71; C32 7.01 7.81 11.37; F33 6.70 6.69 12.02; F34 6.93 7.57 10.05; F35 6.11 8.75 11.68; C36 9.19 7.62 12.63; C37 10.48 8.05 12.95; C38 11.32 7.25 13.96; F39 12.44 6.82 13.36; F40 10.67 6.18 14.44; F41 11.67 8.03 14.98; O42 11.08 9.05 12.49; H43 8.80 6.73 13.10; O44 11.18 12.63 11.40; C45 10.82 13.55 12.17; C46 11.42 14.92 11.81; F47 10.98 15.29 10.60; F48 11.08 15.87 12.69; F49 12.75 14.84 11.76; C50 9.95 13.44 13.25; C51 9.45 12.19 13.58; C52 8.55 12.02 14.82; F53 8.34 13.18 15.45; F54 9.13 11.18 15.68; F55 7.37 11.52 14.46; O56 9.66 11.11 12.97; H57 9.70 14.30 13.84"}, {"state": "HfF₄", "formula": "HfF₄", "bonded_neighbours_Å": {"Hf1": "F5 1.89, F2 1.89, F4 1.89, F3 1.89"}, "bader_charges_e": {"Hf1": 2.78, "F5": -0.69}}]}, "notes_on_the_results": {"doubts": ["In the surface with 3 hfac on its Hf atom and 3 F fewer the ligands come within 2.7 Å of their periodic images, so its energy is that of a crowded layer.", "In the surface with 4 hfac on its Hf atom and 4 F fewer the ligands come within 2.3 Å of their periodic images, so its energy is that of a crowded layer."]}, "run_times": ["r²SCAN+rVV10 relaxation in our DFT code, with the learned potential PET-MAD choosing the steps, 24 runs (99 to 156 atoms): 48 to 362 s each on 16 vCPUs (AMD EPYC, Intel Xeon, Intel Xeon 6975P-C).", "r²SCAN+rVV10 single point in our DFT code, with a search for lower electronic states, 24 runs (99 to 156 atoms): 113 to 869 s each on 16 vCPUs (AMD EPYC, AMD EPYC 9755, Intel Xeon).", "search for low forms with the learned potential PET-MAD and D3(BJ), 11 runs (99 to 156 atoms): 1,217 to 4,129 s each on 16 vCPUs (AMD EPYC, Intel Xeon).", "search for low forms with the learned potential PET-MAD and D3(BJ) (104 atoms): 1,740 s on 32 vCPUs (AMD EPYC).", "rev-vdW-DF2 single point in our DFT code, with a search for lower electronic states, 5 runs (99 to 156 atoms): 53 to 621 s each on 16 vCPUs (AMD EPYC, AMD EPYC 9755, Intel Xeon).", "RPBE single point in our DFT code, with a search for lower electronic states, 5 runs (99 to 156 atoms): 50 to 173 s each on 16 vCPUs (AMD EPYC, AMD EPYC 9755, Intel Xeon).", "HSE06-D3(BJ) single point in our DFT code, with a search for lower electronic states, 3 runs (104 to 156 atoms): 24 to 28 s each on one H100.", "ωB97M-V single point in our DFT code, with a search for lower electronic states, 3 runs (104 to 156 atoms): 55 to 75 s each on one H100.", "search for a molecule's low forms with the learned potential OrbMol-v2, 4 runs (2 to 57 atoms): 16 to 1,198 s each on 8 vCPUs (AMD EPYC, Intel Xeon).", "r²SCAN+rVV10 relaxation of a molecule in our DFT code, with the learned potential OrbMol-v2 choosing the steps, 4 runs (2 to 57 atoms): 12 to 90 s each on 16 vCPUs (AMD EPYC).", "r²SCAN+rVV10 single point of a molecule in our DFT code, with a search for lower electronic states, 2 runs (15 to 57 atoms): 29 to 119 s each on 16 vCPUs (AMD EPYC).", "rev-vdW-DF2 single point of a molecule in our DFT code, with a search for lower electronic states, 2 runs (15 to 57 atoms): 20 to 66 s each on 16 vCPUs (AMD EPYC).", "RPBE single point of a molecule in our DFT code, with a search for lower electronic states, 2 runs (15 to 57 atoms): 13 to 42 s each on 16 vCPUs (AMD EPYC).", "HSE06-D3(BJ) single point of a molecule in our DFT code, with a search for lower electronic states, 3 runs (5 to 57 atoms): 11 to 21 s each on one H200.", "ωB97M-V single point of a molecule in our DFT code, with a search for lower electronic states (15 atoms): 22 s on one H200.", "r²SCAN+rVV10 single point of a molecule in our DFT code, with a search for lower electronic states, 2 runs (2 to 5 atoms): 32 to 57 s each on 8 vCPUs (AMD EPYC).", "rev-vdW-DF2 single point of a molecule in our DFT code, with a search for lower electronic states, 2 runs (2 to 5 atoms): 18 to 22 s each on 8 vCPUs (AMD EPYC).", "RPBE single point of a molecule in our DFT code, with a search for lower electronic states, 2 runs (2 to 5 atoms): 9 to 11 s each on 8 vCPUs (AMD EPYC).", "HSE06-D3(BJ) single point of a molecule in our DFT code, with a search for lower electronic states (2 atoms): 19 s on 8 vCPUs (AMD EPYC).", "ωB97M-V single point of a molecule in our DFT code, with a search for lower electronic states (2 atoms): 66 s on 8 vCPUs (AMD EPYC).", "HSE06-D3(BJ) single point in our DFT code, with a search for lower electronic states, 2 runs (99 atoms): 599 to 848 s each on 16 vCPUs (AMD EPYC, Intel Xeon).", "ωB97M-V single point in our DFT code, with a search for lower electronic states, 2 runs (99 atoms): 1,665 to 1,842 s each on 16 vCPUs (AMD EPYC).", "ωB97M-V single point of a molecule in our DFT code, with a search for lower electronic states, 2 runs (5 to 57 atoms): 17 to 55 s each on one H100."]}